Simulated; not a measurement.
{"formula": "Ga4As3P", "space_group": "P-43m", "property": "vacancy", "of": {"defect": "As vacancy", "charge": 0}, "method": {"name": "r²SCAN supercell, relaxed in a fixed cell", "program": "dft", "known_error": "In 25 pure metals the vacancy's energy was 0.3 eV from the measured one on average and up to 1.1 eV off, and five vacancies other than O's in compounds with a gap were 0.2 to 1.1 eV too low; no alloy or metallic compound was checked, and of magnetic compounds only two oxides, whose O vacancies were 0.3 and 0.9 eV too high."}, "notes": ["It is in a supercell of 64 atoms that repeats every 11.2 Å.", "In the compound the chemical potential of As is at most its element's, and wherever it is lower, the vacancy costs less by as much.", "Only the neutral defect was calculated, though in a crystal with a gap a charged one may cost less.", "The remaining notes are on the crystal's structure and ground state.", "The gap in r²SCAN is typically 20 to 30% too narrow, by our tests."], "structure": {"cell": {"a": 5.611}, "sites": [["Ga", "4e", 0.2457, 0.2457, 0.2457], ["As", "3c", 0, 0.5, 0.5], ["P", "1a", 0, 0, 0]], "relaxed_in": "r²SCAN", "starting_structure": "an ordered model of a disordered alloy, made by putting other elements into a structure from the Materials Project or the Crystallography Open Database and relaxing it with the learned potential PET-OMat"}, "values": {"formation_energy_with_its_atom_put_in_its_element_eV": 3.88, "the_same_with_no_atom_moved_eV": 4.28, "element_as": "black As (space group Cmce, not its usual form)", "change_of_net_moment_muB": null}, "ground_state": {"method": "r²SCAN", "program": "dft", "energy_above_hull_meV_per_atom": 5, "magnetic_order": "none"}, "notes_on_the_results": {"notes": ["Relaxing moves the nearest atoms: 4 Ga by 0.27 Å inwards on average. The distances that shorten by 0.4 Å or more, to under 3.6 Å, are 4 Ga–Ga from 3.97 to 3.48 Å.", "It has no moment in this cell, where both spins share an odd number of electrons equally, though a lone vacancy would have at least one unpaired. The crystal's gap in r²SCAN is 1.28 eV, and the vacancy leaves 1.0 electrons in it, about 0.7 eV above the valence band (from 0.6 to 1.1 eV in this cell), and 3.0 empty states in it, about 0.8 eV above the valence band (from 0.6 to 1.1 eV in this cell).", "A learned potential (PET-OMat) gave DFT its first guess, and found no other low minimum by pushing the atoms around this vacancy."]}, "run_times": {"this_property": ["The learned potential PET-OMat, relaxations of a supercell with a vacancy (63 atoms, 1 defect position): 40 s on 16 vCPUs (Intel Xeon).", "r²SCAN relaxation in a fixed cell, 2 runs (4 k-points): 23 s (63 atoms, 4 steps) and 24 s (64 atoms, 5 steps) on 16 vCPUs (AMD EPYC).", "r²SCAN single point, 3 runs (63 atoms): from 29 s (4 k-points, spin-polarised) to 38 s (3×3×3 k-mesh) on 16 vCPUs (AMD EPYC), summing to 97 s.", "r²SCAN single point, 3 runs: from 6 s (8 atoms, 32 k-points) to 35 s (63 atoms, 4 k-points) on 4 vCPUs (AMD EPYC), summing to 48 s.", "Together these used 52 vCPU-minutes.", "Its runs, timed or not, include those on the perfect crystal, but not any shared ones behind its element's energy."]}}